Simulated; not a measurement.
{"formula": "Cs3KHg2F8", "space_group": "P-3m1", "property": "refractive index and optical absorption", "method": {"name": "r²SCAN by independent particles, moved to HSE06's gap, without excitons, local fields, phonons or spin–orbit coupling", "program": "dft", "known_error": "In our tests on 54 crystals with direct gaps over 1.2 eV, it missed the refractive index measured below the gap by 3% on average, while Abbe numbers were about a quarter too high, and absorption near the edge was often only half the measured."}, "notes": ["If p, d or f levels of Hg form a band edge, spin–orbit coupling mixes them, which can brighten a weak or forbidden transition, though not one that parity forbids, and can shrink the spread between polarisations.", "The onsets rest on HSE06's gap, which is too narrow in such halides, and leave out excitons, which lower a real edge and so take back part of that error. In our tests on five, that gap lay from 1.5 eV under the measured edge of absorption to 0.3 above it.", "The remaining notes are on the crystal's structure and ground state.", "The gap of a halide in r²SCAN is typically 25 to 35% too narrow, by our tests."], "caution": "Some of these results are doubtful; see the notes after them.", "values": {"refractive_index_at_long_wavelengths": 1.53, "electronic_permittivity": 2.35, "refractive_index_at_589_nm": 1.55, "refractive_index_at_589_nm_by_polarisation": {"across c": 1.53, "along c": 1.59}, "birefringence_at_long_wavelengths": 0.056, "birefringence_at_589_nm": 0.061, "abbe_number": 47, "onset_of_direct_absorption_at_1_per_μm_eV": 4.86, "onset_above_band_gap_eV": 0.08, "onset_of_direct_absorption_at_10_per_μm_eV": 5.57, "direct_absorption_at_589_nm_per_μm": 0, "efficiency_of_an_ideal_solar_cell_0.5_μm_thick_by_direct_absorption_percent": 0.0}, "structure": {"cell": {"a": 6.467, "c": 8.752}, "sites": [["Cs", "1a", 0, 0, 0], ["Cs", "2d", "1/3", "2/3", 0.3867], ["K", "1b", 0, 0, 0.5], ["Hg", "2d", "1/3", "2/3", 0.8298], ["F", "2d", "1/3", "2/3", 0.0672], ["F", "6i", 0.1721, 0.8279, 0.6867]], "relaxed_in": "r²SCAN", "starting_structure": "a calculated one from the Alexandria database"}, "ground_state": {"method": "r²SCAN", "program": "dft", "energy_above_hull_meV_per_atom": 88, "magnetic_order": "none"}, "notes_on_the_results": {"notes": ["Every transition is moved up by 1.32 eV, which makes the least direct gap 4.84 eV, as in HSE06. The band gap in HSE06 is 4.78 eV, and without phonons nothing is absorbed between the two.", "The transition across r²SCAN's least direct gap, at Γ, is weak: its Kane energy 2|p|²/m is 0.63 eV, as a mean over polarisations (0.94 across c and 0.00 along c). That is summed over the 2 transitions within about 0.03 eV of the lowest. No transition at that point up to 3.0 eV higher has a mean Kane energy of 1 eV.", "Some polarisation reaches 1 per μm at 4.84 eV, and at 5.05 eV all of them do, a spread of 0.21 eV. By axis, it is first reached at 4.84 eV across c and 5.05 eV along c.", "Up to 12 eV, the mean ε₂, smoothed by 0.1 eV, has peaks of 1.4 at 5.9 eV, 0.60 at 7.5 eV, 2.1 at 10.2 eV and 1.7 at 10.9 eV.", "Spin–orbit coupling, which is left out, narrows the least direct gap by 0.10 eV, and may move the onsets by as much."]}, "run_times": {"this_property": ["HSE06 single point with band energies (14 atoms, 18 k-points, bands at 3 k-points): 21 s on 16 vCPUs (Intel Xeon).", "r²SCAN single point with independent-particle optics (14 atoms, 72 k-points, 126 bands, k·p interpolation between the k-points): 42 s on 4 vCPUs (Intel Xeon).", "r²SCAN single point with independent-particle optics (14 atoms, 72 k-points, 1 k-point for the optics, 31 empty bands): 15 s on 4 vCPUs (Intel Xeon).", "Together these used 9.4 vCPU-minutes."]}}